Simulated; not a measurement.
{"formula": "ZnBe3Te4", "space_group": "P-43m", "property": "point defect", "of": {"defect": "Al on Be's site"}, "method": {"name": "HSE06 supercell at one k-point, with the atoms held where r²SCAN left them after a search in PBEsol, and corrected for its size", "program": "VASP 6.6.1, with our DFT code for the band gap and the permittivities, and pydefect 0.10.1 for the correction", "known_error": "Twenty donors' levels were 0.13 eV from measured ones on average, but the eight deeper than 0.1 eV were 0.3 off and the worst 1.2."}, "notes": ["Charges from +1 to −1 were calculated, in a supercell of 48 atoms whose images lie 10.0 Å apart. There, at one mean-value k-point, away from Γ, VASP relaxed nine defect structures with PBEsol, and then, with r²SCAN, the best at each charge that the defect held. A relaxation stops, often at its first step in the second functional, once it is predicted to gain under 4 meV more in the first or 8 meV in the second, and that gain is counted. One that runs out of steps may have up to 50 meV left. The size correction (after Kumagai and Oba) uses a static permittivity of 8.8.", "Only the nearest neighbours are listed, so longer bonds may be left out.", "The remaining notes are on the crystal's structure and ground state.", "The gap in r²SCAN is typically 20 to 30% too narrow, by our tests.", "With spin–orbit coupling a gap in r²SCAN is usually too narrow, so it needn't be nearer the real one than the gap without."], "caution": "Some of these results are doubtful; see the notes after them.", "values": {"host_band_gap_eV": 2.71, "stable_charges": [1, -1], "transition_levels": [{"charges": "+1/-1", "above_valence_band_eV": 2.39, "below_conduction_band_eV": 0.32}]}, "structure": {"cell": {"a": 5.777}, "sites": [["Zn", "1a", 0, 0, 0], ["Be", "3c", 0, 0.5, 0.5], ["Te", "4e", 0.2595, 0.2595, 0.2595]], "relaxed_in": "r²SCAN", "starting_structure": "a calculated one, made by putting other elements into a structure from the Materials Project or the Crystallography Open Database and relaxing it with the learned potential PET-OMat"}, "ground_state": {"method": "r²SCAN", "program": "our DFT code", "energy_above_hull_meV_per_atom": 17, "magnetic_order": "none"}, "notes_on_the_results": {"notes": ["VASP then ran HSE06 on three of the defect's structures and on the perfect cell, with the atoms held. Those are the states that were stable in r²SCAN or might become so, and the hybrid hasn't tested any other charge. The valence-band top is the perfect cell's highest level, moved by r²SCAN's step from its k-point to the true top, and the gap of 2.7 eV is HSE06's by our DFT code. These values leave out spin–orbit coupling, which narrows the ground state's gap by 0.28 eV.", "As the Fermi level rises through the gap, the defect's charge goes from +1 to −1. (+1/−1) lies 2.39 eV above the valence-band top and 0.32 eV below the conduction-band bottom. It takes more than one electron at once (negative U), and there the charge 0 lies 0.26 eV higher by a hydrogen-like estimate.", "Counting from the valence-band top, the study from r²SCAN's energies, in the same gap, has (+1/−1) at 2.43 eV.", "At a charge of +1, it has 4 Te at 2.60 Å, where Be had 4 Te at 2.47 Å. At a charge of −1, it has 3 Te at 2.70 to 2.78 Å, 2 Be at 2.71 to 2.82 Å and 1 Zn at 2.82 Å, where Be had 4 Te at 2.47 Å (of which 1 Te is now 4.26 Å away), and lies 1.8 Å off the site.", "HSE06 often makes so wide a gap too narrow, by a few tenths of an eV or, in the widest, by over 2 eV, so levels may lie further from one edge or both than is given, and one just inside the true gap may be missed."]}, "run_times": {"this_property": ["Our DFT code, r²SCAN single point (8 atoms, 54 k-points): 6 s on 4 vCPUs (AMD EPYC).", "Our DFT code, HSE06 single point (8 atoms, 54 k-points): 15 s on 16 vCPUs (AMD EPYC).", "Our DFT code, r²SCAN single point with band energies (8 atoms, 5×5×5 k-mesh, bands at 4 k-points): 8 s on 4 vCPUs (AMD EPYC).", "Our DFT code, r²SCAN DFPT Γ-point phonons, permittivity and Born charges with their ground state (8 atoms, 5×5×5 k-mesh, further k-points of its own for the field's response): 18 s on 16 vCPUs (AMD EPYC).", "pydefect, finite-size charge corrections, 13 runs: 1 to 3 s each on 4 vCPUs (AMD EPYC), summing to 26 s.", "Its runs, timed or not, include those on the perfect crystal, and the semilocal search for the defect's structures."]}}